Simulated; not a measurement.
{"formula": "LaNi2AsN", "space_group": "Cmcm", "property": "vacancy", "of": {"defect": "Ni vacancy", "charge": 0}, "method": {"name": "r²SCAN supercell, relaxed in a fixed cell", "program": "dft", "known_error": "In 25 pure metals the vacancy's energy was 0.3 eV from the measured one on average and up to 1.1 eV off; no alloy or metallic compound was checked, and of magnetic compounds only two oxides, whose O vacancies were 0.3 and 0.9 eV too high."}, "notes": ["It is in a supercell of 60 atoms that repeats every 10.5 Å.", "In the compound the chemical potential of Ni is at most its element's, and wherever it is lower, the vacancy costs less by as much."], "values": {"formation_energy_with_its_atom_put_in_its_element_eV": 0.9, "the_same_with_no_atom_moved_eV": 1.12, "element_as": "ferromagnetic fcc Ni (space group Fm-3m)", "change_of_net_moment_muB": 0.0}, "structure": {"cell": {"a": 3.702, "b": 11.374, "c": 6.919}, "sites": [["La", "4c", 0, 0.4616, 0.25], ["Ni", "8f", 0, 0.1689, 0.0533], ["As", "4c", 0, 0.7319, 0.25], ["N", "4a", 0, 0, 0]], "relaxed_in": "r²SCAN", "starting_structure": "a calculated one from the Materials Project"}, "ground_state": {"method": "r²SCAN", "program": "dft", "energy_above_hull_meV_per_atom": 0, "magnetic_order": "none"}, "notes_on_the_results": {"notes": ["Relaxing moves the nearest atom, N, by 0.21 Å outwards.", "A learned potential (PET-OMat) gave DFT its first guess, and found no other low minimum by pushing the atoms around this vacancy."]}, "run_times": {"this_property": ["The learned potential PET-OMat, relaxations of a supercell with a vacancy (59 atoms, 1 defect position): 24 s on 16 vCPUs (Intel Xeon).", "r²SCAN relaxation in a fixed cell, 2 runs (16 k-points, 5 steps): 58 s (60 atoms) and 61 s (59 atoms) on 16 vCPUs (Intel Xeon).", "r²SCAN single point, 5 runs: from 19 s (10 atoms, 1,152 k-points) to 5.0 min (59 atoms, 192 k-points) on 16 vCPUs (Intel Xeon), summing to 8.2 min.", "r²SCAN single point (10 atoms, 96 k-points): 10 s on 4 vCPUs (Intel Xeon).", "Together these used 2.8 vCPU-hours.", "Its runs, timed or not, include those on the perfect crystal, but not any shared ones behind its element's energy."]}}